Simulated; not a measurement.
{"title": "On fluorinated monoclinic HfO₂(-111), with 18.3 F per nm², one Hf atom takes 4 HCOO in exchange for the surface's halide", "sort": "ligand exchange", "process": "A model of a step in thermal atomic layer etching. Materials and reagents are varied systematically, so this pair needn't be a known or workable etch.", "surface": "fluorinated monoclinic HfO₂(-111), with 18.3 F per nm². The reacting atom is one of the top Hf atoms, chosen for its bonds to F. As prepared it has 5 F and 3 O as neighbours, of which 1 F is terminal. But the starting surface here is a rebuilt form that a search found, 1.19 eV below the prepared one in r²SCAN+rVV10, in which the Hf atom has already come out onto the surface, 6.3 Å from its site, and has 6 F as neighbours. An O and an F have also traded sites 8 Å from that atom, which gives 0.2 eV of that gain.", "notation": "Each energy is that of its equation's right side less the left, so it's negative where energy is released. What isn't in square brackets is a gas.", "series": [{"series": "On fluorides and fluorinated surfaces, a metal atom takes 4 HCOO in exchange for the surface's halide", "what_changes": "the surface", "here": "fluorinated monoclinic HfO₂(-111), with 18.3 F per nm²"}, {"series": "On surfaces of HfO₂ that end in a halide, a metal atom takes 4 HCOO in exchange for the surface's halide", "what_changes": "the face or the site", "here": "fluorinated monoclinic HfO₂(-111), with 18.3 F per nm²"}, {"series": "On fluorinated monoclinic HfO₂(-111), with 18.3 F per nm², one Hf atom takes 4 of an anionic ligand in exchange for the surface's halide", "what_changes": "the ligand", "here": "HCOO"}, {"series": "On fluorinated monoclinic HfO₂(-111), with 18.3 F per nm², one Hf atom takes one HCOO after another", "what_changes": "their number", "here": 4}, {"series": "On fluorides and fluorinated surfaces, a metal atom takes as many HCOO as its valence", "what_changes": "the surface", "here": "fluorinated monoclinic HfO₂(-111), with 18.3 F per nm²"}], "method": {"slab": "The slab was cut from the bulk crystal, with 3 trilayers, of which the lowest is held. Some of the top layer's O were each exchanged for two F, at places that were sought with the learned potential PET-MAD and ranked in r²SCAN+rVV10. That layer is an oxyfluoride, with about a quarter of the F below the surface. Its back has the same ending, which is held too. For this record DFT relaxed all but the 48 held atoms of the slab's 132 (Hf₃₆O₄₈F₄₈), in a periodic cell of 11.87 by 12.09 Å at 114° (1.31 nm²) that is 30 Å high.", "dft": "Plane-wave PAW DFT in our DFT code, with a cutoff of 570 eV (around which the plane waves fade out), the Γ point alone, Gaussian smearing of 0.02 eV and a dipole correction. Each gas is one molecule in a box, at the same cutoff. Structures were converged on r²SCAN+rVV10's own forces, to 0.03 eV/Å unless a doubt says otherwise, by our optimiser, in which a learned potential only chooses the next point. Each energy is then a single point with a search for lower electronic states, magnetic ones included. The values in HSE06-D3(BJ), rev-vdW-DF2, RPBE and ωB97M-V are such single points on r²SCAN+rVV10's structures, and not those methods' own minima or saddles. RPBE has no dispersion term, so can put a state that dispersion binds, as it does a large adsorbed molecule, far too high.", "search": "Each changed surface was searched with the potential PET-MAD-S 1.6, learned from r²SCAN without spin, with D3(BJ) added, in 528 to 816 relaxations from random starts, short hot dynamics, ligands placed anew and hops of anions. Only forms in which every ligand is whole and bonded to the reacting atom, and no other metal atom has moved by over 1.6 Å, were counted. Those counts include a deeper search, from new starts and with more moves of anions, for the starting surface, the surface with 3 HCOO on its Hf atom and 3 F fewer, the surface with 4 HCOO on its Hf atom and 4 F fewer and the surface without its Hf atom and 4 F. The prepared surface stays the start unless DFT puts another form over 0.1 eV lower. For the surface with 3 HCOO on its Hf atom and 3 F fewer, DFT also relaxed a form that was found from another start, or on the matching slab of Zr. For the surface with 4 HCOO on its Hf atom and 4 F fewer, DFT also relaxed a form that was found from another start, or on the matching slab of Zr. A further search began from a form of the state before that DFT had relaxed. More starts were then made from these states' forms and their relatives' (with other ligands, or more or fewer, on this slab or a like one), and most were first relaxed and ranked with a second learned potential. Such a start led DFT to the given form of [the starting surface] and [the surface without its Hf atom and 4 F]. This record's counts and times leave out that ranking, and the starts that weren't kept. Molecules' shapes and spins were searched with the learned potential OrbMol-v2. DFT relaxed the lowest one or few of each, and its own lowest is given. A lower form may exist."}, "known_errors": ["This sort missed our check against the temperatures at which chlorosilanes and TiCl₄ begin to etch fluoride powders, which tests only an order. Over 17 cases, the energy of an atom's whole removal from one flat face in r²SCAN+rVV10 put 28 of 38 like pairs (74%) in the measured order, where the mark was 75% and chance gives 50%. Those cases rest on seven slabs, and no other ligand or sort of surface was tested.", "A search with twice the effort and another seed led DFT to a form of one of the changed surfaces over 0.1 eV lower in 11 of 46 repeated cases (by up to 1.33 eV). Those repeats were made without any deeper search. On halides, slabs with 1.5 to 2.1 times the atoms changed 12 cases' energies by 0.076 eV on average (2.1% of their mean size), and by at most 0.22. VASP, on the same structures and where it found the same total moments, changed 26 cases' energies by 0.035 eV on average (1.3% of their mean size), and by at most 0.18. A finer k-mesh changed 24 cases' energies by 0.007 eV on average (0.2% of their mean size), and by at most 0.08.", "With two or more ligands on the atom, one search alone can miss a far lower form. ", "Molecules and crystals passed our check of the changes between like cases, against measured or tabulated enthalpies, which include the vibrations that these energies lack. r²SCAN+rVV10's mean errors, with their shares of the enthalpies' mean size, were 0.17 eV (5%) for 19 sublimations of halides, 0.10 eV (9%) for 13 gaseous dimers and adducts, 0.31 eV (33%) for 9 gas reactions that each exchange two to four F for Cl (half of it from InF₃ alone) and 0.33 eV (35%) for 4 reactions that form gaseous acetylacetonates. In the first two groups its values mostly lie above the enthalpies. On r²SCAN+rVV10's structures the four shares were 4, 8, 50 and 52% in HSE06-D3(BJ); 11, 10, 39 and 46% in rev-vdW-DF2; 43, 42, 41 and 53% in RPBE; 4, 5, 35 and 24% in ωB97M-V.", "Energies are electronic ones, extrapolated to no smearing, with no zero-point, thermal or entropy terms and no spin–orbit coupling. They hold for this slab and coverage, and the slab's size wasn't varied for this case.", "These are differences between minima. No barrier was calculated, nor any decomposition of the ligands, and each gas is the one written molecule, though some would condense or form larger ones."], "doubts": ["Some of these results are doubtful; see the notes after them."], "values": [{"quantity": "energy to take up the last ligand from its acid", "definition": "[the surface with 3 HCOO on its Hf atom and 3 F fewer] + HCOOH → [the surface with 4 HCOO on its Hf atom and 4 F fewer] + HF", "eV": {"r²SCAN+rVV10": -0.32, "HSE06-D3(BJ)": -0.34, "rev-vdW-DF2": -0.21, "RPBE": 0.38, "ωB97M-V": -0.4}, "agreement": "The 4 methods with dispersion agree on the sign, and span 0.19 eV, or 59% of r²SCAN+rVV10's value. RPBE, without dispersion, has the opposite sign to r²SCAN+rVV10."}, {"quantity": "energy for the atom to leave with its ligands", "definition": "[the surface with 4 HCOO on its Hf atom and 4 F fewer] → [the surface without its Hf atom and 4 F] + Hf(HCOO)₄", "eV": {"r²SCAN+rVV10": 4.69, "HSE06-D3(BJ)": 4.54, "rev-vdW-DF2": 3.74, "RPBE": 0.56, "ωB97M-V": 4.96}, "agreement": "The 4 methods with dispersion agree on the sign, and span 1.22 eV, or 26% of r²SCAN+rVV10's value. RPBE, without dispersion, has the same sign as r²SCAN+rVV10."}, {"quantity": "energy for the atom to leave as its plain halide", "definition": "[the starting surface] → [the surface without its Hf atom and 4 F] + HfF₄", "eV": {"r²SCAN+rVV10": 2.78, "HSE06-D3(BJ)": 2.59, "rev-vdW-DF2": 2.19, "RPBE": 1.03, "ωB97M-V": 2.87}, "agreement": "The 4 methods with dispersion agree on the sign, and span 0.68 eV, or 24% of r²SCAN+rVV10's value. RPBE, without dispersion, has the same sign as r²SCAN+rVV10."}, {"quantity": "energy of the whole removal from this site", "definition": "[the starting surface] + 4 HCOOH → [the surface without its Hf atom and 4 F] + Hf(HCOO)₄ + 4 HF", "eV": {"r²SCAN+rVV10": 3.37, "HSE06-D3(BJ)": 3.32, "rev-vdW-DF2": 3.11, "RPBE": 2.74, "ωB97M-V": 3.35}, "agreement": "The 4 methods with dispersion agree on the sign, and span 0.26 eV, or 8% of r²SCAN+rVV10's value. RPBE, without dispersion, has the same sign as r²SCAN+rVV10."}], "notes": ["With 3 HCOO, 1 of the surface's own O has changed site. That state's energy includes this, on which the methods can differ much.", "With 3 HCOO, the Hf atom has moved 5.7 Å from its place in the rebuilt surface.", "With 4 HCOO, 1 of the surface's own O has changed site. That state's energy includes this, on which the methods can differ much.", "With 4 HCOO, the Hf atom has moved 5.6 Å from its place in the rebuilt surface."], "states": {"about": "All of these are r²SCAN+rVV10's, unless a key names another method. An atom's number is its place in the cell, and a bonded neighbour is any atom within about 1.3 times the sum of the covalent radii. A slab's gap and edges are those of the whole thin slab at its k-points, surface states and underside included, so they aren't the material's own. Where a molecule has no bound empty level, its LUMO is a state of its box. The dipole is the whole cell's, and is positive where its positive end is on top. Numbers differ from state to state. Positions are those of the reacting atom, its ligands and their bonded neighbours, or of the atoms around a vacancy, with the vacuum along +z.", "each": [{"state": "the starting surface", "formula": "Hf₃₆O₄₈F₄₈", "other_starts_relaxed_by_dft_lie_higher_by_eV": [0.22, 0.35, 0.62, 0.67, 0.68, 0.76, 0.77, 0.9, 1.19], "bonded_neighbours_Å": {"Hf112": "F127 1.88, F131 1.89, F95 1.89, F125 2.19, F130 2.20, F128 2.22"}, "bonds_that_tie_it_to_the_surface_Å": {"Hf112": [2.19, 2.2, 2.22]}, "bader_charges_e": {"Hf112": 2.85}, "gap_eV": {"r²SCAN+rVV10": 5.09, "HSE06-D3(BJ)": 6.27}, "band_edges_from_the_vacuum_eV": {"r²SCAN+rVV10": {"highest_filled": -9.91, "lowest_empty": -4.83}, "HSE06-D3(BJ)": {"highest_filled": -10.78, "lowest_empty": -4.51}}, "dipole_e_Å": -0.24, "positions_Å": "F95 0.26 -3.77 18.75; Hf112 -0.50 -2.18 18.07; F125 -1.22 -0.74 16.59; F127 -1.98 -1.86 19.19; F128 0.85 -2.43 16.33; F130 -1.84 -3.41 16.84; F131 0.70 -0.86 18.68"}, {"state": "the surface with 3 HCOO on its Hf atom and 3 F fewer", "formula": "Hf₃₆C₃H₃O₅₄F₄₅", "other_starts_relaxed_by_dft_lie_higher_by_eV": [0.36, 0.42, 0.47, 0.47, 0.54, 0.55, 1.83, 2.02, 2.02, 2.11], "bonded_neighbours_Å": {"Hf111": "F101 1.90, F121 2.07, F118 2.10, O132 2.05, O136 2.06, O140 2.07"}, "bonds_that_tie_it_to_the_surface_Å": {"Hf111": [2.07, 2.1]}, "ligands'_bonds_to_metal_atoms_Å": ["HCOO: O130–Hf102 2.17, O132–Hf111 2.05", "HCOO: O134–Hf103 2.15, O136–Hf111 2.06", "HCOO: O138–Hf104 2.17, O140–Hf111 2.07"], "rise_from_its_starting_place_Å": -0.38, "bader_charges_e": {"Hf111": 2.86, "O130": -1.27, "O132": -1.28, "O134": -1.27, "O136": -1.27, "O138": -1.26, "O140": -1.26, "sum over the ligands": -2.0}, "gap_eV": {"r²SCAN+rVV10": 4.87, "HSE06-D3(BJ)": 6.12}, "dipole_e_Å": 0.97}, {"state": "the surface with 4 HCOO on its Hf atom and 4 F fewer", "formula": "Hf₃₆C₄H₄O₅₆F₄₄", "other_starts_relaxed_by_dft_lie_higher_by_eV": [0.44, 0.47, 0.48, 0.48, 0.48, 2.06, 2.14, 2.23, 2.39], "bonded_neighbours_Å": {"Hf111": "F101 1.90, F117 2.10, F125 2.21, O129 2.10, O137 2.13, O143 2.14, O133 2.17"}, "bonds_that_tie_it_to_the_surface_Å": {"Hf111": [2.1, 2.21]}, "ligands'_bonds_to_metal_atoms_Å": ["HCOO: O129–Hf111 2.10, O131–Hf102 2.16", "HCOO: O133–Hf111 2.17, O135–Hf103 2.07", "HCOO: O137–Hf111 2.13, O139–Hf104 2.10", "HCOO: O141–Hf106 2.15, O143–Hf111 2.14"], "rise_from_its_starting_place_Å": -0.41, "bader_charges_e": {"Hf111": 2.89, "O129": -1.28, "O131": -1.28, "O133": -1.26, "O135": -1.29, "O137": -1.27, "O139": -1.29, "O141": -1.27, "O143": -1.27, "sum over the ligands": -2.75}, "gap_eV": {"r²SCAN+rVV10": 5.01, "HSE06-D3(BJ)": 6.21}, "band_edges_from_the_vacuum_eV": {"r²SCAN+rVV10": {"highest_filled": -8.3, "lowest_empty": -3.29}, "HSE06-D3(BJ)": {"highest_filled": -9.13, "lowest_empty": -2.91}}, "dipole_e_Å": 0.87, "positions_Å": "F101 0.02 3.24 19.49; Hf102 4.56 3.26 14.69; Hf103 -1.82 -0.24 14.70; Hf104 -1.28 6.93 14.67; Hf106 -4.28 1.95 14.62; Hf111 0.50 3.33 17.66; F117 0.72 2.38 15.80; F125 1.67 4.64 16.33; O129 2.52 2.90 18.05; C130 3.77 3.00 17.90; O131 4.36 3.28 16.83; H132 4.38 2.83 18.79; O133 0.20 1.21 17.98; C134 -0.17 0.10 17.54; O135 -0.97 -0.07 16.58; H136 0.20 -0.80 18.04; O137 0.07 5.37 18.10; C138 -0.02 6.55 17.71; O139 -0.51 6.93 16.62; H140 0.35 7.33 18.39; O141 -3.63 3.11 16.31; C142 -2.71 3.26 17.15; O143 -1.49 3.27 16.87; H144 -3.01 3.42 18.19"}, {"state": "HCOOH", "formula": "CH₂O₂", "bonded_neighbours_Å": {"H1": "O2 0.97"}, "bader_charges_e": {"H1": 0.59, "O4": -1.21}}, {"state": "HF", "formula": "HF", "bonded_neighbours_Å": {"H1": "F2 0.92"}, "bader_charges_e": {"H1": 0.72, "F2": -0.72}}, {"state": "the surface without its Hf atom and 4 F", "formula": "Hf₃₅O₄₈F₄₄", "other_starts_relaxed_by_dft_lie_higher_by_eV": [0.29, 0.32, 0.35, 0.35, 0.69, 0.93, 1.0, 1.0, 1.02, 1.18], "bonded_neighbours_Å": {"F124": "Hf105 1.89", "F126": "Hf111 1.89", "F121": "Hf103 1.89", "Hf105": "F124 1.89, F100 2.22, O93 2.11, O110 2.14, O88 2.18, O86 2.21, O80 2.23", "F123": "Hf106 1.90", "Hf112": "F127 1.87, F116 2.10, F99 2.22, F113 2.43, O85 2.05, O110 2.12, O88 2.14", "Hf106": "F123 1.90, F119 2.18, O89 2.10, O108 2.12, O85 2.14, O91 2.23, O79 2.27"}, "gap_eV": {"r²SCAN+rVV10": 5.04, "HSE06-D3(BJ)": 6.23}, "dipole_e_Å": -0.01, "positions_Å": "Hf105 -3.50 9.35 14.50; Hf106 2.61 13.06 14.53; Hf112 -0.61 10.79 15.18; F121 -6.46 10.78 16.63; F123 2.82 12.85 16.41; F124 -3.72 9.42 16.38; F126 -7.11 7.24 16.94"}, {"state": "Hf(HCOO)₄", "formula": "HfC₄H₄O₈", "other_starts_relaxed_by_dft_lie_higher_by_eV": [0.0], "bonded_neighbours_Å": {"Hf1": "8 O at 2.19 to 2.20, C11 2.55, C7 2.55, C15 2.55, C3 2.55"}, "bader_charges_e": {"Hf1": 2.75, "O2": -1.24, "O4": -1.22, "O6": -1.22, "O8": -1.24, "O10": -1.22, "O12": -1.24, "O14": -1.24, "O16": -1.22}, "homo_lumo_gap_eV": {"r²SCAN+rVV10": 5.24, "HSE06-D3(BJ)": 6.6}, "positions_Å": "Hf1 8.20 7.63 9.77; O2 6.32 7.29 10.85; C3 6.89 6.46 11.62; O4 8.12 6.22 11.47; H5 6.32 5.97 12.42; O6 6.88 7.64 8.01; C7 7.12 6.42 7.80; O8 7.91 5.80 8.59; H9 6.66 5.89 6.96; O10 10.28 6.92 9.85; C11 10.58 7.66 8.87; O12 9.68 8.38 8.34; H13 11.60 7.68 8.47; O14 8.89 9.03 11.31; C15 8.20 9.96 10.79; O16 7.51 9.72 9.76; H17 8.21 10.96 11.23"}, {"state": "HfF₄", "formula": "HfF₄", "bonded_neighbours_Å": {"Hf1": "F5 1.89, F2 1.89, F4 1.89, F3 1.89"}, "bader_charges_e": {"Hf1": 2.78, "F5": -0.69}}]}, "notes_on_the_results": {"doubts": ["In the surface with 3 HCOO on its Hf atom and 3 F fewer, 3 atoms that lay over 6 Å from the site have moved by over 0.9 Å, so its energy includes a wider rearrangement, and may depend on the cell.", "In the surface with 4 HCOO on its Hf atom and 4 F fewer, 5 atoms that lay over 6 Å from the site have moved by over 0.9 Å, so its energy includes a wider rearrangement, and may depend on the cell."]}, "run_times": ["r²SCAN+rVV10 relaxation in our DFT code, with the learned potential PET-MAD choosing the steps, 66 runs (127 to 144 atoms): 49 to 445 s each on 16 vCPUs (AMD EPYC, AMD EPYC 9755, Intel Xeon).", "r²SCAN+rVV10 single point in our DFT code, with a search for lower electronic states, 66 runs (127 to 144 atoms): 107 to 774 s each on 16 vCPUs (AMD EPYC, AMD EPYC 9755, Intel Xeon, Intel Xeon 6975P-C).", "search for low forms with the learned potential PET-MAD and D3(BJ), 18 runs (127 to 144 atoms): 969 to 7,821 s each on 16 vCPUs (AMD EPYC, Intel Xeon, Intel Xeon 6975P-C).", "search for low forms with the learned potential PET-MAD and D3(BJ), 2 runs (132 atoms): 2,645 to 3,143 s each on 32 vCPUs (AMD EPYC).", "rev-vdW-DF2 single point in our DFT code, with a search for lower electronic states, 5 runs (127 to 144 atoms): 71 to 191 s each on 16 vCPUs (AMD EPYC, AMD EPYC 9755).", "RPBE single point in our DFT code, with a search for lower electronic states, 5 runs (127 to 144 atoms): 51 to 153 s each on 16 vCPUs (AMD EPYC, AMD EPYC 9755).", "HSE06-D3(BJ) single point in our DFT code, with a search for lower electronic states, 5 runs (127 to 144 atoms): 23 to 26 s each on one H100.", "ωB97M-V single point in our DFT code, with a search for lower electronic states, 5 runs (127 to 144 atoms): 56 to 74 s each on one H100.", "search for a molecule's low forms with the learned potential OrbMol-v2, 4 runs (2 to 17 atoms): 11 to 76 s each on 8 vCPUs (AMD EPYC, Intel Xeon).", "r²SCAN+rVV10 relaxation of a molecule in our DFT code, with the learned potential OrbMol-v2 choosing the steps, 5 runs (2 to 17 atoms): 12 to 52 s each on 16 vCPUs (AMD EPYC).", "r²SCAN+rVV10 single point of a molecule in our DFT code, with a search for lower electronic states, 3 runs (2 to 5 atoms): 32 to 57 s each on 8 vCPUs (AMD EPYC).", "rev-vdW-DF2 single point of a molecule in our DFT code, with a search for lower electronic states, 3 runs (2 to 5 atoms): 18 to 22 s each on 8 vCPUs (AMD EPYC).", "RPBE single point of a molecule in our DFT code, with a search for lower electronic states, 3 runs (2 to 5 atoms): 9 to 13 s each on 8 vCPUs (AMD EPYC).", "HSE06-D3(BJ) single point of a molecule in our DFT code, with a search for lower electronic states, 2 runs (2 to 5 atoms): 19 to 28 s each on 8 vCPUs (AMD EPYC).", "ωB97M-V single point of a molecule in our DFT code, with a search for lower electronic states, 2 runs (2 to 5 atoms): 66 to 72 s each on 8 vCPUs (AMD EPYC).", "r²SCAN+rVV10 single point of a molecule in our DFT code, with a search for lower electronic states, 2 runs (17 atoms): 47 to 55 s each on 16 vCPUs (AMD EPYC).", "rev-vdW-DF2 single point of a molecule in our DFT code, with a search for lower electronic states (17 atoms): 29 s on 16 vCPUs (AMD EPYC).", "RPBE single point of a molecule in our DFT code, with a search for lower electronic states (17 atoms): 20 s on 16 vCPUs (AMD EPYC).", "HSE06-D3(BJ) single point of a molecule in our DFT code, with a search for lower electronic states, 2 runs (5 to 17 atoms): 11 s each on one H200.", "ωB97M-V single point of a molecule in our DFT code, with a search for lower electronic states, 2 runs (5 to 17 atoms): 17 to 30 s each on one H100."]}